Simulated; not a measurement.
{"formula": "BaOs2Si2", "space_group": "Fddd", "property": "relaxed structure and formation energy", "method": {"name": "r²SCAN", "program": "our DFT code", "known_error": "On alloys and other crystals with few anions or none in our tests, it missed measured formation enthalpies by 0.05 eV per atom and volumes by 1.5% on average. Its competing phases and elements may have used any of our builds. Put on one zero, their energies agreed within 0.13 meV per atom in nine of ten, but about one magnetic run in fifty ended in another state."}, "notes": ["A learned potential took the relaxation's first steps, and DFT finished it. No distortion of lower symmetry was looked for, except any that an order of spins or orbitals brings, so the crystal may be unstable against one.", "The values with spin–orbit coupling rest on a further run, with no atom moved. All the others leave it out. In our tests on six compounds, our DFT code and VASP differed by 0.01 eV per atom on average in the coupling's effect on the formation energy.", "The hull is built from a list of measured and predicted phases of these elements, in the same method. Most of those were relaxed by a learned potential and then loosely by DFT, which in a few left the potential's cell as it was.", "In our tests the cohesive energies of 22 transition metals missed by 0.4 eV per atom on average, and a compound carries its elements' errors in proportion.", "The states at the Fermi level are averaged over about 0.1 eV.", "The formation energy is relative to bcc Ba, hcp Os and diamond Si.", "Our list of phases has no other structure of this formula, so none was compared."], "structure": {"origin_choice": 2, "cell": {"a": 6.49, "b": 10.366, "c": 12.191}, "sites": [["Ba", "8a", 0.125, 0.125, 0.125], ["Os", "16g", 0.125, 0.125, 0.4994], ["Si", "16f", 0.125, 0.4489, 0.125]], "relaxed_in": "r²SCAN", "before_relaxation": {"source": "a calculated one, made by putting other elements into a structure from the Materials Project or the Crystallography Open Database and relaxing it with the learned potential PET-OMat", "space_group": "Fddd", "origin_choice": 2, "cell": {"a": 6.42, "b": 10.493, "c": 12.354}, "sites": [["Ba", "8a", 0.125, 0.125, 0.125], ["Os", "16g", 0.125, 0.125, 0.501], ["Si", "16f", 0.125, 0.4481, 0.125]]}}, "values": {"formation_energy_eV_per_atom": -0.543, "energy_above_hull_meV_per_atom": 0, "cohesive_energy_eV_per_atom": 6.07, "band_gap_eV": 0.0, "states_at_fermi_level_per_eV_per_atom": 0.25, "unenhanced_sommerfeld_coefficient_mJ_per_K2_per_mol_of_atoms": 0.58, "density_g_per_cm3": 9.3, "volume_Å3_per_atom": 20.5, "magnetic_order": "none", "formation_energy_with_spin_orbit_eV_per_atom": -0.521, "band_gap_with_spin_orbit_eV": 0.0, "states_at_fermi_level_with_spin_orbit_per_eV_per_atom": 0.27, "dimensions_of_bonding": 3, "is_polar": false, "nearest_neighbours_Å": {"Os–Si": 2.35, "Ba–Si": 3.36}, "neighbours": {"Ba": "10 Si (2 at 3.36, 4 at 3.54 and 4 at 3.72 Å) and 8 Os (4 at 3.41 and 4 at 3.59 Å)", "Os": "4 Si (2 at 2.35 and 2 at 2.38 Å), 3 Os at 3.06 Å and 4 Ba (2 at 3.41 and 2 at 3.59 Å)", "Si": "4 Os (2 at 2.35 and 2 at 2.38 Å), 5 Ba (1 at 3.36, 2 at 3.54 and 2 at 3.72 Å) and 5 Si (2 at 3.59, 2 at 3.61 and 1 at 3.65 Å)"}, "lowest_mixture_of_other_formulas": [{"formula": "BaOsSi", "space_group": "P4/nmm", "share_of_atoms": 0.6, "formation_energy_eV_per_atom": -0.451, "structure_is_from": "Alexandria"}, {"formula": "OsSi", "space_group": "P2_13", "share_of_atoms": 0.4, "formation_energy_eV_per_atom": -0.376, "structure_is_from": "the Materials Project"}], "energy_above_that_mixture_meV_per_atom": -122}, "notes_on_the_results": {"notes": ["The relaxed crystal is itself among the listed phases, one from OQMD.", "No lower state came from starting with parallel spins.", "It has no gap, as the valence and conduction bands overlap, by at least 0.45 eV.", "With spin–orbit coupling it has no gap, as the valence and conduction bands overlap by at least 0.34 eV. Without it there is none, as they overlap by at least 0.45 eV. The two overlaps come from different k-points, so a change in them needn't all be the coupling's."]}, "run_times": {"relaxation_and_ground_state": ["The learned potential PET-MAD, first guess at the structure, which DFT may not use (10 atoms): 8 s on 4 vCPUs (AMD EPYC).", "Our DFT code, r²SCAN single point, 5 runs (10 atoms): from 19 s (189 k-points, light settings) to 39 s (432 k-points) on 4 vCPUs (Intel Xeon), summing to 2.4 min.", "Our DFT code, r²SCAN relaxation (10 atoms, 180 k-points, 6 steps): 21 s on 16 vCPUs (Intel Xeon).", "Our DFT code, r²SCAN single point with band energies, 3 runs (10 atoms, 245 k-points): from 11 s (bands at 68 k-points) to 28 s (bands at 637 k-points) on 16 vCPUs (Intel Xeon), summing to 63 s.", "Our DFT code, r²SCAN single point with band energies (10 atoms, 245 k-points, bands at 44 k-points): 36 s on 4 vCPUs (Intel Xeon).", "Our DFT code, r²SCAN single point with density of states (10 atoms, 5×5×5 k-mesh, 10×10×10 k-mesh for the density of states): 11 s on 16 vCPUs (Intel Xeon).", "Our DFT code, r²SCAN+SOC single point with density of states (10 atoms, 5×5×5 k-mesh, 10×10×10 k-mesh for the density of states): 30 s on 16 vCPUs (Intel Xeon).", "Our DFT code, r²SCAN+SOC single point with band energies (10 atoms, 5×5×5 k-mesh, bands at 12 k-points): 14 s on 16 vCPUs (Intel Xeon).", "Together these used 50 vCPU-minutes."]}}